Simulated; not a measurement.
{"material": "amorphous Si₅₇Ba₂₇B₁₆ oxynitride with 55% N", "nominal_atomic_percent": {"B": 6.97, "Ba": 11.77, "N": 31.03, "O": 25.38, "Si": 24.85}, "how_its_cells_were_made": "The learned potential PET-MAD-S 1.6 cooled 6 melts of about 100 atoms (starting temperature 4000 to 4500 K) at 110 to 120 K/ps, with its pressure corrected to DFT's, to 45% of their starting temperature, and then to 300 K in a few ps. VASP, in r²SCAN+rVV10 without spin, then relaxed each glass's atoms and volume at 0 K. Springs kept the hot anions from pairing. So fast a quench leaves more disorder than a real glass has, and the composition may really crystallise or unmix.", "caution": "Some of these results are doubtful; see the notes after them.", "cell": "Number 2 of 6. One cell's values scatter about the glass's.", "atoms_in_the_cell": {"B": 7, "Ba": 11, "N": 31, "O": 25, "Si": 25}, "structure": {"method": "A learned potential's quench, last relaxed in r²SCAN+rVV10 by our DFT code.", "cubic_cell_side_angstrom": 11.397, "positions_angstrom": {"B": [[9.03, 4.68, 2.32], [6.3, 9.63, 7.43], [1.65, 1.09, 3.87], [8.11, 6.13, 7.41], [8.18, 6.68, 5.0], [9.54, 0.35, 8.63], [6.29, 0.86, 5.11]], "Ba": [[9.5, 9.0, 2.52], [2.15, 8.35, 7.94], [10.72, 4.66, 6.21], [2.02, 9.49, 1.92], [3.96, 2.43, 1.53], [0.62, 6.35, 3.38], [10.01, 1.55, 3.48], [8.69, 4.02, 10.04], [6.26, 3.84, 6.58], [5.52, 5.85, 2.83], [2.3, 0.93, 6.67]], "N": [[10.25, 1.67, 8.65], [5.33, 8.55, 7.8], [8.68, 0.41, 7.31], [2.38, 2.18, 3.99], [1.93, 2.25, 9.33], [5.92, 1.22, 6.38], [2.84, 11.0, 9.12], [2.71, 4.47, 2.6], [0.34, 0.86, 10.62], [1.76, 4.82, 5.23], [9.59, 10.69, 9.57], [8.24, 1.96, 1.32], [3.89, 6.19, 6.9], [9.77, 11.1, 0.94], [0.07, 6.81, 10.0], [6.38, 10.77, 8.38], [9.15, 5.92, 8.35], [4.57, 3.78, 9.48], [8.29, 5.82, 5.97], [6.73, 6.47, 7.77], [7.62, 0.3, 4.7], [2.49, 5.16, 9.59], [8.07, 4.75, 1.41], [0.94, 11.38, 3.88], [7.9, 7.6, 4.08], [4.18, 5.23, 0.52], [11.31, 3.96, 10.03], [7.22, 9.52, 6.28], [6.89, 2.22, 8.81], [7.28, 8.69, 9.78], [9.94, 10.36, 5.05]], "O": [[1.13, 10.05, 6.27], [2.87, 7.11, 2.06], [8.71, 3.05, 6.62], [4.12, 4.14, 4.99], [2.9, 0.27, 0.1], [9.93, 4.57, 3.22], [5.47, 0.71, 3.9], [1.34, 5.47, 0.57], [0.03, 7.79, 1.3], [4.88, 1.22, 10.35], [7.35, 11.29, 10.93], [5.56, 7.53, 5.28], [6.34, 3.21, 11.31], [0.22, 6.76, 7.31], [6.1, 9.54, 3.74], [2.96, 3.61, 7.29], [7.3, 10.89, 1.99], [5.05, 10.02, 10.7], [0.33, 9.6, 10.9], [9.87, 8.42, 8.42], [10.98, 1.86, 6.03], [0.43, 8.81, 3.92], [5.08, 6.69, 9.86], [6.08, 3.36, 2.55], [9.51, 8.36, 11.02]], "Si": [[10.52, 6.89, 8.47], [4.03, 11.21, 10.29], [8.98, 9.03, 9.62], [1.94, 0.67, 10.11], [0.23, 10.1, 4.92], [2.79, 5.62, 1.38], [6.18, 7.56, 9.02], [3.13, 4.89, 6.2], [0.16, 2.35, 9.66], [6.87, 0.91, 7.76], [5.27, 7.08, 6.83], [2.93, 3.63, 8.92], [0.93, 5.29, 10.39], [6.54, 10.25, 10.01], [9.71, 1.88, 6.99], [11.12, 8.03, 11.16], [8.21, 0.37, 0.86], [6.65, 11.05, 3.43], [6.75, 8.57, 4.89], [2.64, 3.87, 4.11], [7.18, 3.23, 1.39], [4.16, 5.33, 10.28], [5.72, 2.57, 9.93], [10.67, 10.95, 10.95], [8.54, 10.72, 5.85]]}}, "density": {"method": "The volume that VASP's r²SCAN+rVV10 gave after the learned potential's quench.", "known_error": "It was 4% from the measured density (root mean square) in 45 oxide glasses and dense films.", "g_per_cm3": 3.5}, "thermal_conductivity": {"method": "Calculated by the harmonic theory of Allen and Feldman, in r²SCAN+rVV10 without spin, by our plane-wave PAW DFT code. That relaxed the cell's atoms again at its volume, to 0.003 eV/Å, and found its force constants by perturbation theory, at 500 eV and Γ. They were interpolated to 4×4×4 wavevectors, with the long-ranged forces of the Born charges. A mode's diffusivity sums its couplings to the others by the heat flux, and we gave that sum's delta function a Gaussian's standard deviation of 1.5 meV, which is four spacings of the lower half of the modes. The modes have Bose–Einstein statistics, and the structure is frozen at every temperature. Anharmonicity, the long free paths of sound waves, any electrons' heat and a film's interfaces are left out.", "known_error": "It usually reads low, and it failed its check on films. For about 55 bulk oxide glasses at room temperature, it gave a median 0.8 of the measured value, and 0.65 to 1.1 for eight in ten. About a quarter of those were measured as diffusivities, which we multiplied by our own heat capacities. For 19 oxide and nitride films the median was 0.8 too, but that range was 0.5 to 1.6, and it predicted the changes between one laboratory's films no better than assuming none. In–Zn and In–Ga–Zn oxides read 0.45 to 0.75, and no oxide of Hf or Zr could be checked. Other temperatures are nearly unchecked, and the cold values can be much lower still, as Si₃N₄'s was at 100 K.", "at_300_k_w_per_m_k": 0.591, "along_x_y_and_z_at_300_k_w_per_m_k": [0.552, 0.601, 0.62], "by_temperature_w_per_m_k": {"100 K": 0.281, "150 K": 0.395, "200 K": 0.48, "250 K": 0.543, "300 K": 0.591, "400 K": 0.656, "500 K": 0.696, "600 K": 0.722}}, "dielectric_response": {"method": "Perturbation theory in r²SCAN+rVV10 by our DFT code, on a shifted 2×2×2 mesh, with the ions' part from the harmonic modes at Γ. One soft mode can dominate that part in a cell.", "known_error": "These weren't themselves checked against measurements. In 356 oxide cells both constants were a median 2% above those of a method in VASP, whose static constant erred by about 25% against measured oxides. That one was 1.6 to 1.8 times too high for five of nine films with much La or Zr, and only 0.4 to 0.6 of the four highest measured constants, those of Nb₂O₅, SrTa₂O₆, LaLuO₃ and a bismuth borate.", "electronic_dielectric_constant": 3.2, "static_dielectric_constant": 8.56, "mean_born_charges_e": {"B": 1.69, "Ba": 2.63, "N": -2.24, "O": -1.93, "Si": 3.08}}, "notes_on_the_results": {"caution": ["In this cell, as last relaxed in r²SCAN+rVV10 by our DFT code, boron has only two neighbours within 2 Å at 3 of 7 sites. The learned potential's fast quench often leaves such atoms, which a real glass needn't have. In r²SCAN+rVV10, cells with them typically have a harmonic mode at 1,800 to 2,100 cm⁻¹, which cells without them lack."]}, "run_times": ["r²SCAN+rVV10 relaxation, perturbation theory with a field and Allen–Feldman sums in our DFT code (99 atoms): 477 s on 16 vCPUs (AMD EPYC)."]}